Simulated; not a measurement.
{"formula": "ZrTiIr2Bi2", "space_group": "Pm", "property": "Mössbauer parameters", "of": {"nucleus": "193Ir"}, "method": {"name": "r²SCAN", "program": "dft", "known_error": "These runs use's own PAW data, which differ from the ground state's."}, "notes": ["Spin–orbit coupling is left out, which can move the gradients at and beside Ir and Bi. In our tests it moved some heavy elements' by next to nothing, and Bi's in Bi₂Se₃ by over half.", "Where the asymmetry is near 1, the signs and Vzz's axis say little."], "caution": "The crystal's structure or ground state is in some doubt; see the notes after the results.", "structure": {"cell": {"a": 8.989, "b": 4.499, "c": 13.483, "beta": 109.46}, "sites": [["Zr", "1a", 0, 0, 0], ["Zr", "1a", 0.2502, 0, 0.501], ["Zr", "1a", 0.5015, 0, 0], ["Zr", "1b", 0.3767, 0.5, 0.2512], ["Ti", "1a", 0.7536, 0, 0.5036], ["Ti", "1b", 0.1247, 0.5, 0.75], ["Ti", "1b", 0.6269, 0.5, 0.75], ["Ti", "1b", 0.8771, 0.5, 0.2538], ["Ir", "1a", 0.0608, 0, 0.6283], ["Ir", "1a", 0.3147, 0, 0.1255], ["Ir", "1a", 0.5683, 0, 0.6267], ["Ir", "1a", 0.8142, 0, 0.1296], ["Ir", "1b", 0.1828, 0.5, 0.3753], ["Ir", "1b", 0.4378, 0.5, 0.8705], ["Ir", "1b", 0.6947, 0.5, 0.3798], ["Ir", "1b", 0.9348, 0.5, 0.8715], ["Bi", "1a", 0.1233, 0, 0.2509], ["Bi", "1a", 0.3757, 0, 0.7486], ["Bi", "1a", 0.6315, 0, 0.2556], ["Bi", "1a", 0.8749, 0, 0.7498], ["Bi", "1b", 0.2494, 0.5, 0.9965], ["Bi", "1b", 0.5049, 0.5, 0.5027], ["Bi", "1b", 0.751, 0.5, 0.0014], ["Bi", "1b", 0.9999, 0.5, 0.5044]], "relaxed_in": "r²SCAN", "starting_structure": "a calculated one from the Open Quantum Materials Database"}, "values": {"sites": {"Ir1": {"isomer_shift_mm_per_s": 0.35, "quadrupole_splitting_mm_per_s": -0.72, "Vzz_1e21_V_per_m2": -4.64, "asymmetry": 0.15, "Vzz_axis": "along its bonds to Bi and Zr"}, "Ir2": {"isomer_shift_mm_per_s": 0.43, "quadrupole_splitting_mm_per_s": -0.11, "Vzz_1e21_V_per_m2": -0.69, "asymmetry": 0.18, "Vzz_axis": "at 15° to its shortest bond (to Zr)"}, "Ir3": {"isomer_shift_mm_per_s": 0.29, "quadrupole_splitting_mm_per_s": -0.71, "Vzz_1e21_V_per_m2": -4.6, "asymmetry": 0.16, "Vzz_axis": "along its bonds to Bi and Zr"}, "Ir4": {"isomer_shift_mm_per_s": 0.26, "quadrupole_splitting_mm_per_s": -1.02, "Vzz_1e21_V_per_m2": -6.12, "asymmetry": 0.7, "Vzz_axis": "along a"}, "Ir5": {"isomer_shift_mm_per_s": 0.43, "quadrupole_splitting_mm_per_s": 0.87, "Vzz_1e21_V_per_m2": 5.66, "asymmetry": 0.12, "Vzz_axis": "along its bonds to Bi and Ti"}, "Ir6": {"isomer_shift_mm_per_s": 0.3, "quadrupole_splitting_mm_per_s": -0.97, "Vzz_1e21_V_per_m2": -5.58, "asymmetry": 0.88, "Vzz_axis": "along b"}, "Ir7": {"isomer_shift_mm_per_s": 0.25, "quadrupole_splitting_mm_per_s": -0.68, "Vzz_1e21_V_per_m2": -4.41, "asymmetry": 0.01, "Vzz_axis": "along its bonds to Bi and Zr"}, "Ir8": {"isomer_shift_mm_per_s": 0.37, "quadrupole_splitting_mm_per_s": -0.97, "Vzz_1e21_V_per_m2": -5.64, "asymmetry": 0.84, "Vzz_axis": "along b"}}, "mean_isomer_shift_mm_per_s": 0.34}, "ground_state": {"method": "r²SCAN", "program": "dft", "energy_above_hull_meV_per_atom": 48, "magnetic_order": "none"}, "notes_on_the_results": {"notes": ["The parameters are for atoms at rest. Velocities are for the γ ray of 73 keV. The splitting has the sign of eQVzz, for the ground level's tabulated quadrupole moment Q of +751 mb (Stone, IAEA, INDC(NDS)-0833, 2021). A site's number counts its element's sites in the structure's order.", "By Löwdin's projections in the DFT code, Ir4's d orbitals hold 8.19 electrons, and dxy + dx²−y² − (dxz + dyz)/2 − dz² is −0.01, with z along the axis of Vzz; Ir5's d orbitals hold 8.17 electrons, and dxy + dx²−y² − (dxz + dyz)/2 − dz² is +0.01, with z along the axis of Vzz; Ir8's d orbitals hold 8.18 electrons, and dxy + dx²−y² − (dxz + dyz)/2 − dz² is −0.01, with z along the axis of Vzz. These counts move charge from anions to cations, so they compare only between sites with like neighbours, and to about 0.03 electron. A positive imbalance makes Vzz more positive, but uneven p orbitals, which aren't counted, often outweigh it.", "The isomer shift is against Ir metal, from the density at the nucleus by a straight line that is fitted to the measured shifts of 7 sites. So few sites make the known error itself unsure, and five of them are complex ions, which we calculated in salts of our own choice.", "The remaining notes are on the crystal's structure and ground state.", "The ground state's band edges weren't searched for again with spin–orbit coupling, so its gap with that may be too wide.", "Spin–orbit coupling narrows the gap in r²SCAN little, if at all. In our tests on such compounds of Pb, Bi or Po, that gap was typically 20 to 30% narrower than HSE06's, which may itself be too wide."]}, "run_times": {"this_property": ["r²SCAN single point with electric field gradients (24 atoms, 72 k-points): 87 s on 4 vCPUs (Intel Xeon).", "r²SCAN single point (24 atoms, 72 k-points): 82 s on 16 vCPUs (Intel Xeon).", "Together these used 28 vCPU-minutes."]}}